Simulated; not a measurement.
{"formula": "Sc3Mn4Ge4", "space_group": "Immm", "property": "orbital make-up of the electronic states", "method": {"name": "r²SCAN, with Löwdin's projections of the states", "program": "our DFT code", "known_error": "In our tests on 61 crystals, our DFT code and VASP agreed within 0.05 eV on a centre and 1 point on a share nine times in ten, but another choice of orbitals often changes a share by 10 to 60% of itself, and typically moves a centre by 0.1 eV, or by 0.3 for an early metal's d and 0.7 for a metal's p."}, "notes": ["Our DFT code projects the states on free atoms' orbitals, made orthogonal by Löwdin's method, and our own script averages over energy, so counts and shares are approximate.", "A shell's centre is the mean energy of the middle 80% of its filled states, over all its element's atoms, and its marks are the means around their 10% and 90% points. Its count includes its share of the bonds, so a formally empty shell has one too.", "Energies are from the Fermi level, and states are counted down to −12 eV, or −17 for Sc 3d, Ge 4s and Ge 4p. A shell may have gaps between its marks, so its centre is a mean and needn't be a level. Weight in a distant band can pull a mark far out, and the centre too.", "Densities of states are of both spins, and are converged to about 5%, except beside narrow peaks and in dips. Those at the Fermi level are averaged over about 0.1 eV, so beside a steep edge they take in its tail.", "The rest of the states lies in shells that aren't named, such as most elements' outer s, or in no orbital, as between the atoms. Most metals' empty p shells aren't projected on, so their neighbours' counts and shares take in part of that weight.", "The d shell of Sc is wide enough to take in part of the neighbours' states, so its weight in the filled states and at the Fermi level can be too high.", "The remaining notes are on the crystal's structure and ground state.", "r²SCAN can give a metal moments that are too large, or that the real one lacks, and can choose the wrong order.", "r²SCAN's large moments on Mn made several metals' volumes over 5% too large in our tests."], "structure": {"cell": {"a": 4.018, "b": 7.019, "c": 13.316}, "sites": [["Sc", "2a", 0, 0, 0], ["Sc", "4j", 0.5, 0, 0.3778], ["Mn", "8l", 0, 0.306, 0.3244], ["Ge", "4h", 0, 0.1891, 0.5], ["Ge", "4i", 0, 0, 0.2208]], "relaxed_in": "r²SCAN", "starting_structure": "a calculated one, made by putting other elements into a structure from the Materials Project or the Crystallography Open Database and relaxing it with the learned potential PET-OMat"}, "values": {"filled_shells": {"Sc 3d": {"electrons_per_atom": 1.9, "centre_eV": -1.99, "lower_mark_eV": -6.2, "upper_mark_eV": -0.3}, "Mn 3d": {"electrons_per_atom": 5.7, "centre_eV": -2.97, "lower_mark_eV": -4.5, "upper_mark_eV": -1.0}, "Ge 4s": {"electrons_per_atom": 1.4, "centre_eV": -9.23, "lower_mark_eV": -10.5, "upper_mark_eV": -5.5}, "Ge 4p": {"electrons_per_atom": 3.5, "centre_eV": -3.14, "lower_mark_eV": -5.4, "upper_mark_eV": -1.1}}, "states_at_the_fermi_level_per_eV_per_atom": 0.71, "mean_states_per_eV_per_atom_in_ranges_from_the_fermi_level": {"−1.5 to 0 eV": 0.55, "−0.3 to 0 eV": 0.59, "0 to 0.3 eV": 0.39, "0 to 1.5 eV": 0.79}, "shares_at_the_fermi_level_percent": {"Mn 3d": 44, "Sc 3d": 35, "Ge 4p": 11, "Ge 4s": 1, "the rest": 10}, "states_at_the_fermi_level_per_eV_per_atom_of_its_element": {"Sc 3d": 0.91, "Mn 3d": 0.86, "Ge 4s": 0.015, "Ge 4p": 0.21}}, "ground_state": {"method": "r²SCAN", "program": "our DFT code", "energy_above_hull_meV_per_atom": 10, "magnetic_order": "antiferromagnetic"}, "notes_on_the_results": {"notes": ["Within 1.5 eV of the Fermi level the density of states, per eV and atom and averaged over about 0.1 eV, is highest (1.28) at +1.40 eV. Within 1.5 eV of the Fermi level it is lowest (0.27) at +0.20 eV."]}, "run_times": {"this_property": ["Our DFT code, r²SCAN single point with density of states (11 atoms, 9×9×9 k-mesh, 17×17×17 k-mesh for the density of states, spin-polarised): 5.1 min on 16 vCPUs (AMD EPYC)."]}}